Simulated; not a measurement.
{"formula": "Cs2Rb3F6", "space_group": "C2/m", "property": "Bader charges", "method": {"name": "r²SCAN, with Bader's analysis of the density", "program": "our DFT code", "known_error": "In our tests on over 100 crystals, our DFT code's and VASP's mean charges of an element differed by 0.01 e in the median, and by about 0.3 e at most, in perchlorates, where our DFT code's match a calculation with all the electrons."}, "notes": ["A Bader charge is not an oxidation state: in a salt it's usually smaller, and in an alloy it also counts how the atoms share the space.", "Our own script averages the atoms' charges, and gives any maximum of the density on a bond between two like atoms of a non-metal or metalloid to those atoms.", "Electrons between the atoms, as in an electride, count as an atom's unless the density has a maximum there.", "The remaining notes are on the crystal's structure and ground state.", "r²SCAN can give a metal moments that are too large, or that the real one lacks, and can choose the wrong order."], "caution": "The crystal's structure or ground state is in some doubt; see the notes after the results.", "values": {"mean_charges_e": {"Cs": 0.93, "Rb": 0.9, "F": -0.76}, "mean_basin_volumes_Å3": {"Cs": 35.5, "Rb": 26.2, "F": 18.8}}, "structure": {"cell": {"a": 7.185, "b": 12.052, "c": 7.15, "beta": 110.07}, "sites": [["Cs", "4g", 0, 0.1738, 0], ["Rb", "2c", 0, 0, 0.5], ["Rb", "4h", 0, 0.3468, 0.5], ["F", "4i", 0.2287, 0, 0.2624], ["F", "8j", 0.2297, 0.1767, 0.7151]], "relaxed_in": "r²SCAN", "starting_structure": "a calculated one from the Alexandria database"}, "ground_state": {"method": "r²SCAN", "program": "our DFT code", "energy_above_hull_meV_per_atom": 79, "magnetic_order": "ferromagnetic", "kind_of_order_is_decided_in_this_method": false}, "notes_on_the_results": {"notes": ["The basins leave out 10% of the cell, where the density is under 0.001 electrons per bohr³.", "The remaining notes are on the crystal's structure and ground state.", "The magnetic order is undecided, since the lowest states are too close to rank with confidence.", "The crystal's carriers and moments are those of holes in its anions' p bands. A functional without exact exchange spreads such holes too far, and so can a hybrid on the same symmetric structure. A real crystal would probably trap them, on single anions or in bonds between two, and not be a magnetic metal."]}, "run_times": {"this_property": ["Our DFT code, r²SCAN single point with Bader charges (11 atoms, 288 k-points, spin-polarised): 34 s on 16 vCPUs (AMD EPYC)."]}}